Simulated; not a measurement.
{"formula": "Cs3Pm2TmTe6", "space_group": "C2/m", "property": "band gap", "method": {"name": "HSE06, without phonons or spin–orbit coupling, but for the values that name the coupling", "program": "our DFT code", "known_error": "In our tests on six semiconductors with 4f electrons in the core, HSE06's gap was narrower than the measured one, mostly an edge of absorption, by 0.35 eV on average and by up to 0.6."}, "notes": ["HSE06's band edges were sought on its k-mesh, at points where the ground state's bands lie at or near their edges, and where its own levels pointed to a narrower gap. So a place that symmetry doesn't fix is usually taken from those bands, and is only rough.", "Real 4f levels can lie within the gap, and absorb light below it.", "Coordinates of k are in the reciprocal axes of the conventional cell.", "The remaining notes are on the crystal's structure and ground state.", "Pm and Tm are calculated as trivalent, with their 4f electrons held in the core, so those moments and levels are left out. Their PAW files are pslibrary's, regenerated with an added f projector that was set by agreement with VASP.", "Tm's empty 4f level may really lie below the conduction band, and narrow the gap.", "The ground state's values with spin–orbit coupling are our DFT code's without it, plus the changes that VASP finds in r²SCAN, since our DFT code can't add it with our PAW files that hold 4f electrons in the core."], "caution": "The crystal's structure or ground state is in some doubt; see the notes after the results.", "structure": {"cell": {"a": 7.873, "b": 13.636, "c": 9.245, "beta": 106.5}, "sites": [["Cs", "2a", 0, 0, 0], ["Cs", "4g", 0, 0.3297, 0], ["Pm", "4h", 0, 0.1663, 0.5], ["Tm", "2d", 0, 0.5, 0.5], ["Te", "4i", 0.2408, 0, 0.6946], ["Te", "8j", 0.2263, 0.3379, 0.6929]], "relaxed_in": "r²SCAN+rVV10", "starting_structure": "a calculated one from the Alexandria database"}, "values": {"band_gap_eV": 1.88, "gap_type": "indirect", "valence_top_at": "Γ", "conduction_bottom_at": "zone-boundary point k = (0, 1, 0)", "least_direct_gap_eV": 2.47, "least_direct_gap_at": "near k = (0.51, 0.33, −0.45)", "band_gap_with_spin_orbit_eV": 1.59, "least_direct_gap_with_spin_orbit_eV": 2.35}, "ground_state": {"method": "r²SCAN+rVV10", "program": "our DFT code", "energy_above_hull_meV_per_atom": 3, "band_gap_eV": 1.5, "band_gap_with_spin_orbit_eV": 1.21, "magnetic_order_without_4f_moments": "none"}, "notes_on_the_results": {"notes": ["The gap with spin–orbit coupling is HSE06's, less the 0.29 eV that the coupling takes from the gap in VASP's r²SCAN on this structure. That is only an estimate, and may be too wide, since VASP's band edges weren't searched for. The least direct gap with it is estimated in the same way. The coupling can't be added in our DFT code, since our PAW files with 4f electrons in the core are only scalar-relativistic.", "The remaining notes are on the crystal's structure and ground state.", "The ground state's band edges weren't searched for again with spin–orbit coupling, so its gap with that may be too wide."]}, "run_times": {"this_property": ["Our DFT code, HSE06 single point with band energies (12 atoms, 3×3×3 k-mesh, bands at 8 k-points): 6.8 min on 16 vCPUs (Intel Xeon)."]}}